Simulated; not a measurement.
{"formula": "YCu2Zn5", "space_group": "Immm", "property": "relaxed structure and formation energy", "method": {"name": "r²SCAN", "program": "dft", "known_error": "On alloys and other crystals with few anions or none in our tests, it missed measured formation enthalpies by 0.05 eV per atom and volumes by 1.5% on average. Its competing phases and elements may have used any of our builds. Put on one zero, their energies agreed within 0.13 meV per atom in nine of ten, but about one magnetic run in fifty ended in another state."}, "notes": ["A learned potential took the relaxation's first steps, and DFT finished it. No distortion of lower symmetry was looked for, except any that an order of spins or orbitals brings, so the crystal may be unstable against one.", "The hull is built from a list of measured and predicted phases of these elements, in the same method. Most of those were relaxed by a learned potential and then loosely by DFT, which in a few left the potential's cell as it was.", "In our tests the cohesive energies of 22 transition metals missed by 0.4 eV per atom on average, and a compound carries its elements' errors in proportion.", "The states at the Fermi level are averaged over about 0.1 eV.", "A label such as Zn1 counts that element's sites, in the structure's order.", "The formation energy is relative to hcp Y (ferromagnetic in r²SCAN, unlike the real metal; the moments lower that metal by about 40 meV per Y atom), fcc Cu and hcp Zn.", "Our list of phases has no other structure of this formula, so none was compared."], "values": {"formation_energy_eV_per_atom": -0.228, "energy_above_hull_meV_per_atom": 80, "cohesive_energy_eV_per_atom": 2.64, "band_gap_eV": 0.0, "states_at_fermi_level_per_eV_per_atom": 0.39, "unenhanced_sommerfeld_coefficient_mJ_per_K2_per_mol_of_atoms": 0.92, "density_g_per_cm3": 7.12, "volume_Å3_per_atom": 15.83, "magnetic_order": "none", "dimensions_of_bonding": 3, "is_polar": false, "nearest_neighbours_Å": {"Cu–Zn": 2.41, "Y–Cu": 2.98}, "neighbours": {"Y": "4 Cu at 2.98 Å and 14 Zn (8 at 3.22, 2 at 3.57 and 4 at 3.61 Å)", "Cu": "7 Zn (3 at 2.41 and 4 at 2.53 Å) and 2 Y at 2.98 Å", "Zn1": "2 Cu at 2.41 Å (180° apart), 8 Zn at 2.69 Å and 2 Y at 3.57 Å", "Zn2": "3 Cu (1 at 2.41 and 2 at 2.53 Å), 6 Zn (3 at 2.69, 1 at 2.75 and 2 at 2.86 Å) and 2 Y at 3.22 Å"}, "shortest_distances_of_other_pairs_Å": {"Y–Y": 3.76, "Cu–Cu": 3.76}, "lowest_mixture_of_other_formulas": [{"formula": "Y2Cu3Zn14", "space_group": "R-3m", "share_of_atoms": 0.57, "formation_energy_eV_per_atom": -0.3, "structure_is_from": "our own calculations"}, {"formula": "YCu2Zn3", "space_group": "P6/mmm", "share_of_atoms": 0.39, "formation_energy_eV_per_atom": -0.342, "structure_is_by_analogy": true}, {"formula": "Cu3Zn", "space_group": "Pm-3m", "share_of_atoms": 0.04, "formation_energy_eV_per_atom": -0.076, "structure_is_by_analogy": true}], "energy_above_that_mixture_meV_per_atom": 80}, "structure": {"cell": {"a": 3.759, "b": 7.131, "c": 9.452}, "sites": [["Y", "2a", 0, 0, 0], ["Cu", "4j", 0.5, 0, 0.2446], ["Zn", "2d", 0.5, 0, 0.5], ["Zn", "8l", 0, 0.1885, 0.3543]], "relaxed_in": "r²SCAN", "before_relaxation": {"source": "a calculated one from the Alexandria database", "space_group": "Immm", "cell": {"a": 3.875, "b": 7.207, "c": 9.457}, "sites": [["Y", "2a", 0, 0, 0], ["Cu", "4j", 0.5, 0, 0.243], ["Zn", "2d", 0.5, 0, 0.5], ["Zn", "8l", 0, 0.1883, 0.3538]]}}, "notes_on_the_results": {"notes": ["No lower state came from starting with parallel spins."]}, "run_times": {"relaxation_and_ground_state": ["The learned potential PET-MAD, first guess at the structure, which DFT may not use (8 atoms): 12 s on 4 vCPUs (Intel Xeon).", "r²SCAN single point, 5 runs (8 atoms): from 9 s (80 k-points, spin-polarised) to 24 s (864 k-points) on 4 vCPUs (Intel Xeon), summing to 66 s.", "r²SCAN relaxation, 2 runs (8 atoms): 11 s (288 k-points, 8 steps) and 14 s (864 k-points, 6 steps) on 16 vCPUs (AMD EPYC).", "r²SCAN single point with band energies (8 atoms, 432 k-points, bands at 286 k-points): 12 s on 16 vCPUs (AMD EPYC).", "Together these used 15 vCPU-minutes."]}}